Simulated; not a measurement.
{"formula": "Sr2BeP2", "space_group": "Cmc2_1", "property": "band gap", "method": {"name": "HSE06, without phonons or spin–orbit coupling, but for the values that name the coupling", "program": "dft", "known_error": "In our tests on 27 semiconductors to which it gave under 1 eV, HSE06 missed the measured gap by 0.2 eV on average."}, "notes": ["HSE06's band edges were sought on its k-mesh, at points where the ground state's bands lie at or near their edges, and where its own levels pointed to a narrower gap. So a place that symmetry doesn't fix is usually taken from those bands, and is only rough.", "The change that spin–orbit coupling makes to the gap is from HSE06 made self-consistent with it.", "Coordinates of k are in the reciprocal axes of the conventional cell."], "caution": "The crystal's structure or ground state is in some doubt; see the notes after the results.", "structure": {"cell": {"a": 3.99, "b": 17.041, "c": 7.294}, "sites": [["Sr", "4a", 0, 0.026, 0], ["Sr", "4a", 0, 0.2129, 0.3014], ["Be", "4a", 0, 0.3778, 0.0753], ["P", "4a", 0, 0.1549, 0.7023], ["P", "4a", 0, 0.4203, 0.8008]], "relaxed_in": "r²SCAN", "starting_structure": "a calculated one, made by putting other elements into a structure from the Materials Project or the Crystallography Open Database and relaxing it with the learned potential PET-OMat"}, "values": {"band_gap_eV": 0.27, "gap_type": "indirect", "valence_top_at": "Γ", "conduction_bottom_at": "near k = (0.47, 1, 0)", "least_direct_gap_eV": 1.32, "least_direct_gap_at": "near k = (0, 0.4, 0)", "band_gap_with_spin_orbit_eV": 0.27, "least_direct_gap_with_spin_orbit_eV": 1.32}, "ground_state": {"method": "r²SCAN", "program": "dft", "energy_above_hull_meV_per_atom": 41, "band_gap_eV": 0.0, "magnetic_order": "none"}, "notes_on_the_results": {"notes": ["The remaining notes are on the crystal's structure and ground state.", "The crystal lies 41 meV per atom above another structure of this formula, one from our own calculations in space group Ibam.", "The ground state's bands, in r²SCAN, touch or overlap only slightly, and that functional can close a real gap."]}, "run_times": {"this_property": ["HSE06 single point with band energies, 3 runs (10 atoms): from 23 s (36 k-points, bands at 5 k-points) to 39 s (48 k-points, bands at 3 k-points) on 16 vCPUs (Intel Xeon), summing to 93 s.", "r²SCAN+SOC single point with band energies (10 atoms, 144 k-points, with a search for the band edges over many further k-points): 29 s on 16 vCPUs (Intel Xeon).", "HSE06+SOC single point with band energies (10 atoms, 48 k-points, bands at 2 k-points): 2.8 min on 16 vCPUs (Intel Xeon).", "Together these used 77 vCPU-minutes."]}}